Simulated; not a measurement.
{"material": "In₂Se₃-oct on GaTe", "family": "stacked monolayers of unlike semiconductors", "design": {"first": "GaTe", "second": "In2Se3-oct"}, "what": "The band offsets of one monolayer on another. The barrier for an electron is the second sheet's conduction edge less the first's, and for a hole the first's valence edge less the second's. Where a sheet's two faces are of different elements, the one named last faces the other sheet. A polar sheet's free structure may be given either way up. No sheet's stability was tested. Structures are Cartesian, in Å.", "method": "Each free sheet is relaxed in r²SCAN+rVV10 within its structure type, after a rough relaxation in PBEsol. Its band edges against the vacuum are HSE06's, with r²SCAN's shift by spin–orbit coupling. A slightly strained common cell, relaxed in r²SCAN+rVV10, adds the dipole that joining makes. It stands for a twisted or incommensurate stack, on which the spacing and binding depend. The sheets' mixing of states and screening of each other are left out, as are excitons, and an alloy is one ordered cell. All is in VASP, without spin polarisation.", "check_against_measurements": {"summary": "No barrier for electrons was scored against a measurement in this family. Five between dichalcogenides of Mo, W or Pt were missed by 0.07 eV on average (Baranowski 2017, Li 2021, Catanzaro 2023, Zhao 2024, Zhang 2025). The one that was found for another sheet, from MoS₂ into BN, is converted from two measurements for holes that disagree (Xing 2020, Huberich 2026), and the calculation is 1.3 eV under their mean. The barrier for holes failed its check, mostly through doubtful measurements that it missed by up to 2.8 eV, as from WSe₂ into SnS₂ (Zribi 2019). It was 0.4 to 0.5 eV too small into BN from three dichalcogenides (Ulstrup 2019, Sushko 2020, Magorrian 2022), and 0.4 too large from MoSe₂ into PbI₂ (Xiao 2020). From WS₂ into GaS it is 0.97 eV, against 0.58 for stoichiometric GaS and 0.92 for a sulphur-poor film (Lu 2021). The least change below is a guess from those misses. No binding energy was checked.", "properties": {"barrier for electrons": {"bar": "unchecked", "least_change_taken_as_resolved": "0.6 eV"}}, "failed": {"barrier for holes": "an error in a change of 1.12 eV, against a bar of 0.35 and 1.07 for predicting no change, mostly through three doubtful measurements among nine"}}, "first": {"name": "GaTe", "formula": "GaTe", "structure_type": "like GaSe, with pairs of bonded cations", "edges_against_the_facing_vacuum_eV": {"r2SCAN": {"valence": -5.518, "conduction": -3.681}, "HSE06": {"valence": -5.756, "conduction": -3.521}, "HSE06_with_spin_orbit_shift": {"valence": -5.625, "conduction": -3.519}}, "edges_in_this_cell's_zone": ["0.13 Å⁻¹ from Γ", "M"], "gap_eV": 2.105, "least_direct_gap_eV": 2.52, "vacuum_rise_from_far_to_facing_side_eV": -0.0, "before_relaxing": {"symbols": ["Te", "Ga", "Ga", "Te"], "cell": [[4.004, 0.0, 0.0], [-2.002, 3.467566, 0.0], [0.0, 0.0, 18.819911]], "positions": [[0.0, 2.31171, 7.0], [0.0, 0.0, 8.189956], [0.0, 0.0, 10.629956], [0.0, 2.31171, 11.819911]]}, "relaxed": {"symbols": ["Te", "Ga", "Ga", "Te"], "cell": [[4.06497, 0.0, 0.0], [-2.032485, 3.520367, 0.0], [0.0, 0.0, 18.949462]], "positions": [[-0.0, 2.346911, 7.0], [-0.0, 0.0, 8.26209], [-0.0, 0.0, 10.687373], [-0.0, 2.346911, 11.949462]]}}, "second": {"name": "In2Se3-oct", "formula": "In2Se3", "structure_type": "the polar α form, whose octahedral In is nearer the other sheet for oct, and whose tetrahedral In for tet", "edges_against_the_facing_vacuum_eV": {"r2SCAN": {"valence": -6.705, "conduction": -5.499}, "HSE06": {"valence": -6.989, "conduction": -5.432}, "HSE06_with_spin_orbit_shift": {"valence": -6.934, "conduction": -5.43}}, "edges_in_this_cell's_zone": ["Γ", "Γ"], "gap_eV": 1.504, "least_direct_gap_eV": 1.504, "vacuum_rise_from_far_to_facing_side_eV": 1.433, "before_relaxing": {"symbols": ["Se", "In", "Se", "In", "Se"], "cell": [[4.0348, 0.0, 0.0], [-2.0174, 3.494239, 0.0], [0.0, 0.0, 20.217328]], "positions": [[0.0, 0.0, 7.0], [0.0, 2.329493, 8.199109], [0.0, 2.329493, 10.819109], [2.0174, 1.164746, 12.018218], [0.0, 0.0, 13.217328]]}, "relaxed": {"symbols": ["Se", "In", "Se", "In", "Se"], "cell": [[4.032916, 0.0, 0.0], [-2.016458, 3.492607, 0.0], [0.0, 0.0, 20.744168]], "positions": [[0.0, 0.0, 7.0], [-0.0, 2.328405, 8.237844], [-0.0, 2.328405, 10.748834], [2.016458, 1.164202, 12.42927], [0.0, 0.0, 13.744168]]}}, "alignment": "type II, with electrons in In₂Se₃-oct and holes in GaTe, 0.60 eV apart", "barriers_from_first_into_second_eV": {"electron": -1.509, "hole": 0.908}, "stack": {"principal_strains": [[-0.0039, -0.0039], [0.004, 0.004]], "spacing_A": 3.652, "rigid_binding_meV_per_A2": 12.86, "rise_of_second_sheet_by_the_dipole_eV": 0.401, "before_relaxing": {"symbols": ["Te", "Ga", "Ga", "Te", "Te", "Ga", "Ga", "Te", "Te", "Ga", "Ga", "Te", "Te", "Ga", "Ga", "Te", "Te", "Ga", "Ga", "Te", "Te", "Ga", "Ga", "Te", "Te", "Ga", "Ga", "Te", "Se", "In", "Se", "In", "Se", "Se", "In", "Se", "In", "Se", "Se", "In", "Se", "In", "Se", "Se", "In", "Se", "In", "Se", "Se", "In", "Se", "In", "Se", "Se", "In", "Se", "In", "Se", "Se", "In", "Se", "In", "Se"], "cell": [[10.71258, 0.0, 0.0], [-5.356289, 9.277366, 0.0], [0.0, 0.0, 29.12263]], "positions": [[4.591106, 0.883559, 7.0], [6.886658, 1.325338, 8.26209], [6.886658, 1.325338, 10.687373], [4.591106, 0.883559, 11.949462], [3.825922, 4.859573, 7.0], [6.121474, 5.301352, 8.26209], [6.121474, 5.301352, 10.687373], [3.825922, 4.859573, 11.949462], [0.765185, 2.208897, 7.0], [3.060737, 2.650676, 8.26209], [3.060737, 2.650676, 10.687373], [0.765185, 2.208897, 11.949462], [3.060738, 8.835586, 7.0], [0.0, 0.0, 8.26209], [0.0, 0.0, 10.687373], [3.060738, 8.835586, 11.949462], [1e-06, 6.184911, 7.0], [2.295553, 6.62669, 8.26209], [2.295553, 6.62669, 10.687373], [1e-06, 6.184911, 11.949462], [7.651843, 3.534235, 7.0], [-0.765184, 3.976014, 8.26209], [-0.765184, 3.976014, 10.687373], [7.651843, 3.534235, 11.949462], [-3.825921, 7.510249, 7.0], [-1.530368, 7.952028, 8.26209], [-1.530368, 7.952028, 10.687373], [-3.825921, 7.510249, 11.949462], [1.840369, 8.122028, 22.12263], [2.605553, 5.913131, 20.884786], [2.605553, 5.913131, 18.373796], [0.31, 6.354911, 16.69336], [1.840369, 8.122028, 15.378462], [4.901106, 5.471352, 22.12263], [5.66629, 3.262455, 20.884786], [5.66629, 3.262455, 18.373796], [3.370737, 3.704235, 16.69336], [4.901106, 5.471352, 15.378462], [7.961843, 2.820676, 22.12263], [8.727027, 0.611779, 20.884786], [8.727027, 0.611779, 18.373796], [6.431474, 1.053559, 16.69336], [7.961843, 2.820676, 15.378462], [-1.985552, 6.79669, 22.12263], [-1.220368, 4.587793, 20.884786], [-1.220368, 4.587793, 18.373796], [7.196658, 5.029573, 16.69336], [-1.985552, 6.79669, 15.378462], [1.075184, 4.146014, 22.12263], [1.840369, 1.937117, 20.884786], [1.840369, 1.937117, 18.373796], [-0.455184, 2.378897, 16.69336], [1.075184, 4.146014, 15.378462], [4.135921, 1.495338, 22.12263], [-0.455184, 8.563807, 20.884786], [-0.455184, 8.563807, 18.373796], [-2.750737, 9.005587, 16.69336], [4.135921, 1.495338, 15.378462], [0.31, 0.17, 22.12263], [6.431475, 7.238469, 20.884786], [6.431475, 7.238469, 18.373796], [4.135922, 7.680249, 16.69336], [0.31, 0.17, 15.378462]]}, "relaxed": {"symbols": ["Te", "Ga", "Ga", "Te", "Te", "Ga", "Ga", "Te", "Te", "Ga", "Ga", "Te", "Te", "Ga", "Ga", "Te", "Te", "Ga", "Ga", "Te", "Te", "Ga", "Ga", "Te", "Te", "Ga", "Ga", "Te", "Se", "In", "Se", "In", "Se", "Se", "In", "Se", "In", "Se", "Se", "In", "Se", "In", "Se", "Se", "In", "Se", "In", "Se", "Se", "In", "Se", "In", "Se", "Se", "In", "Se", "In", "Se", "Se", "In", "Se", "In", "Se"], "cell": [[10.71258, 0.0, 0.0], [-5.356289, 9.277366, 0.0], [0.0, 0.0, 29.353801]], "positions": [[4.591381, 0.882675, 7.002721], [6.887594, 1.325145, 8.269309], [6.888991, 1.323811, 10.69381], [4.596541, 0.875688, 11.951834], [3.824819, 4.858969, 7.002076], [6.120076, 5.302692, 8.269883], [6.119028, 5.304658, 10.695132], [3.819116, 4.854069, 11.964187], [0.764823, 2.208936, 7.001028], [3.060034, 2.649539, 8.269901], [3.05782, 2.650313, 10.696214], [0.764324, 2.205627, 11.974287], [3.061081, 8.835325, 7.001285], [0.000728, -0.000214, 8.270632], [0.001438, 9.3e-05, 10.696813], [3.06905, 8.839791, 11.967875], [0.000259, 6.184608, 7.001867], [2.295499, 6.627271, 8.270598], [2.293184, 6.626911, 10.699231], [0.001444, 6.185896, 11.97686], [7.65168, 3.534964, 7.00287], [-0.764587, 3.975914, 8.270441], [-0.761669, 3.977347, 10.698803], [7.646709, 3.543133, 11.952285], [-3.826077, 7.51009, 7.0], [-1.531478, 7.950585, 8.27028], [-1.531497, 7.946737, 10.697116], [-3.829434, 7.510958, 11.97511], [1.83879, 8.121155, 22.35228], [2.606295, 5.912629, 21.121966], [2.606726, 5.913593, 18.60423], [0.309952, 6.354876, 16.926139], [1.83227, 8.117326, 15.616244], [4.900562, 5.471671, 22.352656], [5.666514, 3.262574, 21.12197], [5.666949, 3.263303, 18.606947], [3.369609, 3.708723, 16.930956], [4.91161, 5.475918, 15.619741], [7.961815, 2.819697, 22.352178], [8.727829, 0.609429, 21.122496], [8.727964, 0.611715, 18.606746], [6.432511, 1.051912, 16.934208], [7.965751, 2.810261, 15.630241], [-1.986296, 6.796001, 22.352696], [-1.220851, 4.587343, 21.121723], [-1.220251, 4.588345, 18.604181], [7.19859, 5.033362, 16.931176], [-1.983808, 6.796696, 15.610309], [1.07451, 4.146038, 22.352024], [1.838469, 1.935951, 21.122109], [1.840174, 1.937075, 18.606073], [-0.449721, 2.378545, 16.928805], [1.076972, 4.149009, 15.608858], [4.134449, 1.495343, 22.352233], [-0.456475, 8.564031, 21.121742], [-0.455072, 8.56472, 18.605419], [-2.75275, 9.004137, 16.929561], [4.129373, 1.505336, 15.630807], [0.3093, 0.169375, 22.353801], [6.431512, 7.239056, 21.122473], [6.432054, 7.239682, 18.606808], [4.137892, 7.68361, 16.928493], [0.30833, 0.168552, 15.608219]]}}, "run_times": ["r²SCAN+rVV10 relaxation of a free sheet in VASP, on 8×8 k-points, 2 runs (4 to 5 atoms): 214 to 721 s each on 16 vCPUs (AMD EPYC).", "r²SCAN and HSE06 bands of a free sheet in VASP, on 12×12 k-points, 2 runs (4 to 5 atoms): 243 to 525 s each on 16 vCPUs (AMD EPYC, Intel Xeon).", "r²SCAN bands of a free sheet with spin–orbit coupling in VASP, on 24×24 k-points, 2 runs (4 to 5 atoms): 736 to 746 s each on 16 vCPUs (AMD EPYC).", "r²SCAN+rVV10 search for the stack's spacing in VASP, on 2×2 k-points (63 atoms): 1,204 s on 60 vCPUs (Intel Xeon).", "r²SCAN+rVV10 relaxation of the stack in VASP, on 2×2 k-points (63 atoms): 940 s on 60 vCPUs (Intel Xeon).", "r²SCAN+rVV10 energy and dipole of the stack in VASP, on 2×2 k-points (63 atoms): 709 s on 60 vCPUs (AMD EPYC).", "r²SCAN+rVV10 energy and dipole of the stack's lower sheet in VASP, on 2×2 k-points (28 atoms): 183 s on 60 vCPUs (Intel Xeon).", "r²SCAN+rVV10 energy and dipole of the stack's upper sheet in VASP, on 2×2 k-points (35 atoms): 325 s on 60 vCPUs (Intel Xeon)."]}